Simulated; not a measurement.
{"formula": "Ti2AlN", "space_group": "P6_3/mmc", "property": "plasma frequency and Fermi velocity", "method": {"name": "r²SCAN", "program": "The DFT code and BoltzTraP2 26.3.1", "known_error": "In our tests on 28 metals, its plasma frequencies missed the measured ones by 13% in the median and were mostly too high, most of all in the magnets Fe and FeSn, at 1.7 and 2.6 times the measured."}, "notes": ["BoltzTraP2 interpolated the bands from 2728 irreducible k-points. The sums over the Fermi surface are at 300 K, without spin–orbit coupling. The plasma frequency is Drude's, unscreened. All electrons are taken to have one mean free path λ, which isn't calculated. Correlations that make electrons heavier are left out."], "structure": {"cell": {"a": 2.977, "c": 13.607}, "sites": [["Ti", "4f", "1/3", "2/3", 0.5857], ["Al", "2c", "1/3", "2/3", 0.25], ["N", "2a", 0, 0, 0]], "relaxed_in": "r²SCAN", "starting_structure": "a calculated one from the Materials Project"}, "values": {"plasma_frequency_eV": 3.96, "rms_fermi_velocity_1e5_m_per_s": 4.15, "resistivity_times_mean_free_path_1e-16_ohm_m2": 13.7, "lowest_plasma_frequency_eV": 3.54, "highest_plasma_frequency_eV": 4.15, "resistivity_times_mean_free_path_along_best_axis_1e-16_ohm_m2": 13.5, "resistivity_times_mean_free_path_along_worst_axis_1e-16_ohm_m2": 14.2}, "ground_state": {"method": "r²SCAN", "program": "dft", "energy_above_hull_meV_per_atom": 0, "magnetic_order": "none"}, "notes_on_the_results": {"notes": ["The plasma frequency is 4.15 eV in the ab plane and 3.54 along c, with a root mean square of 3.96.", "The resistivity times λ is 13.5 × 10⁻¹⁶ Ω m² in the ab plane and 14.2 along c, with a harmonic mean of 13.7."]}, "run_times": {"this_property": ["r²SCAN single point with band energies, 2 runs (8 atoms, 507 k-points): 5 s (bands at 90 k-points) and 13 s (bands at 156 k-points) on 4 vCPUs (AMD EPYC).", "r²SCAN single point with band energies, 8 runs (8 atoms, 507 k-points): from 4 s (bands at 320 k-points) to 21 s (bands at 1,364 k-points) on 16 vCPUs, summing to 81 s.", "BoltzTraP2, band interpolation and Boltzmann transport, 5 runs (8 atoms, 6 bands): from 4 s (90 irreducible k-points) to 85 s (2,728 irreducible k-points) on 4 vCPUs (AMD EPYC), summing to 1.9 min.", "Together these used 30 vCPU-minutes."]}}